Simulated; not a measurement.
{"formula": "K2Hg(CN)4", "space_group": "Fd-3m", "property": "the elastic constants, and the bulk, shear and Young's moduli", "method": {"name": "small strains, starting from the crystal as relaxed in rVV10", "program": "VASP 6.6.1", "run_in": "rVV10", "as_run": ["VASP strained the relaxed crystal, in rVV10."], "in_general": "The cell is strained slightly along each independent direction, its atoms are relaxed, and the elastic constants are read from the stresses, in the ground state's own method and magnetic order. The moduli are Hill's means for a dense polycrystal at 0 K. They say how a perfect crystal gives at first, and nothing of when it yields or breaks. Our DFT code, VASP or ABINIT gives the forces and stresses, and our own scripts fit the constants to them. Outside our DFT code they also relax the atoms, and they correct VASP's stress for its cutoff."}, "notes": ["VASP strained the relaxed crystal, in rVV10."], "values": {"bulk_modulus_in_GPa": 19, "shear_modulus_in_GPa": 2, "Young's_modulus_in_GPa": 5}, "structure": {"origin_choice": 2, "cell": {"a": 12.773}, "sites": [["K", "16c", 0, 0, 0], ["Hg", "8b", 0.375, 0.375, 0.375], ["C", "32e", 0.275, 0.275, 0.275], ["N", "32e", 0.2222, 0.2222, 0.2222]], "relaxed_in": "rVV10", "starting_structure": "a calculated one from the Materials Project"}, "notes_on_the_results": {"notes": ["Elastic constants in GPa (atoms relaxed under strains of about 1%): C₁₁ = 23.0, C₁₂ = 16.8, C₄₄ = 1.2.", "A polycrystal, by Hill's mean: bulk modulus 18.9 GPa, shear modulus 1.7 GPa, Young's modulus 5.1 GPa, Poisson's ratio 0.46."]}, "run_times": {"this_calculation": ["The learned potential PET-OMat, finite-difference Hessian to precondition DFT's relaxation, 3 runs (22 atoms): 8 to 10 s each on 4 vCPUs (Intel Xeon), summing to 27 s.", "VASP, rVV10 relaxation in a fixed cell for the elastic constants, 3 runs (22 atoms, 4×4×4 k-mesh): from 2.4 min (2 steps) to 13 min (6 steps) on 32 vCPUs, summing to 25 min.", "Together these used 13 vCPU-hours."]}}